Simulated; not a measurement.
{"formula": "Rb2PaNpO6", "space_group": "P4/mmm", "property": "orbital make-up of the electronic states", "method": {"name": "r²SCAN, with Löwdin's projections of the states", "program": "our DFT code", "known_error": "In our tests on 61 crystals, our DFT code and VASP agreed within 0.05 eV on a centre and 1 point on a share nine times in ten, but another choice of orbitals often changes a share by 10 to 60% of itself, and typically moves a centre by 0.1 eV, or by 0.3 for an early metal's d and 0.7 for a metal's p."}, "notes": ["Our DFT code projects the states on free atoms' orbitals, made orthogonal by Löwdin's method, and our own script averages over energy, so counts and shares are approximate.", "A shell's centre is the mean energy of the middle 80% of its filled states, over all its element's atoms, and its marks are the means around their 10% and 90% points. Its count includes its share of the bonds, so a formally empty shell has one too.", "What a shell has below the lowest energy that is counted, as in the 2s bands of N, O and F, is left out, so its count can be short.", "Energies are from the valence-band top, and states are counted down to −12 eV, or −17 for Rb 4p. A shell may have gaps between its marks, so its centre is a mean and needn't be a level. Weight in a distant band can pull a mark far out, and the centre too.", "In reality the 5f states of Pa and Np are much changed by spin–orbit coupling and by correlation, which are left out, so their figures are only a rough guide.", "The shares of the highest filled and the lowest empty state are means over any states that are degenerate with them. Those within 0.3 eV can differ, since a flatter band nearby can outweigh that state.", "The rest of the states lies in shells that aren't named, such as most elements' outer s, or in no orbital, as between the atoms. Most metals' empty p shells aren't projected on, so their neighbours' counts and shares take in part of that weight.", "The d shells of Pa and Np are wide enough to take in part of the neighbours' states, so their weight in the filled states can be too high.", "These states are calculated without spin–orbit coupling, which would split Rb 4p.", "The remaining notes are on the crystal's structure and ground state.", "Few compounds of Pa have been made, so a missing competing phase is likelier than usual.", "A partly filled 5f shell has several states in r²SCAN, and a calculation can end in one that is up to 0.1 eV per atom above the lowest, with another gap and another ranking of the magnetic orders.", "The ground state's moments on neptunium are the spins alone, without the orbital moments that spin–orbit coupling brings. The real moments on neptunium, and their order, may be quite different, or they may vanish.", "r²SCAN puts the filled 5f levels of neptunium too high and the empty ones too low, so the real gap may be much wider than r²SCAN's, as it was by 1.5 to 2 eV in our tests of three dioxides.", "With spin–orbit coupling a gap in r²SCAN is usually too narrow, so it needn't be nearer the real one than the gap without.", "r²SCAN can choose the wrong magnetic order, or give one to a crystal that really has none."], "values": {"filled_shells": {"Rb 4p": {"electrons_per_atom": 5.9, "centre_eV": -10.66, "lower_mark_eV": -10.8, "upper_mark_eV": -10.3}, "Pa 6d": {"electrons_per_atom": 1.6, "centre_eV": -4.66, "lower_mark_eV": -7.0, "upper_mark_eV": -3.6}, "Pa 5f": {"electrons_per_atom": 1.5, "centre_eV": -3.52, "lower_mark_eV": -4.5, "upper_mark_eV": -2.4}, "Np 6d": {"electrons_per_atom": 1.6, "centre_eV": -4.36, "lower_mark_eV": -6.9, "upper_mark_eV": -3.3}, "Np 5f": {"electrons_per_atom": 3.7, "centre_eV": -1.78, "lower_mark_eV": -3.9, "upper_mark_eV": 0.0}, "O 2p": {"electrons_per_atom": 4.7, "centre_eV": -3.54, "lower_mark_eV": -5.0, "upper_mark_eV": -2.3}}, "shares_within_0.3_eV_of_the_valence_band_top_percent": {"Np 5f": 84, "O 2p": 13, "Np 6d": 1, "the rest": 1}, "shares_within_0.3_eV_of_the_conduction_band_bottom_percent": {"Np 5f": 89, "O 2p": 7, "Pa 5f": 1, "Np 6d": 1, "Pa 6d": 1, "the rest": 1}, "shares_of_the_highest_filled_state_percent": {"Np 5f": 82, "O 2p": 14, "Np 6d": 2, "the rest": 1}, "shares_of_the_lowest_empty_state_percent": {"Np 5f": 93, "O 2p": 4, "Pa 5f": 1, "the rest": 2}}, "structure": {"cell": {"a": 4.349, "c": 8.661}, "sites": [["Rb", "2g", 0, 0, 0.2574], ["Pa", "1c", 0.5, 0.5, 0], ["Np", "1d", 0.5, 0.5, 0.5], ["O", "2e", 0, 0.5, 0.5], ["O", "2f", 0, 0.5, 0], ["O", "2h", 0.5, 0.5, 0.2543]], "relaxed_in": "r²SCAN", "starting_structure": "a calculated one from the Alexandria database"}, "ground_state": {"method": "r²SCAN", "program": "our DFT code", "energy_above_hull_meV_per_atom": 44, "magnetic_order": "antiferromagnetic"}, "notes_on_the_results": {"notes": ["The highest energy at which Rb 4p holds most of the states is −10.50 eV, and the next band begins 4.40 eV above that."]}, "run_times": {"this_property": ["Our DFT code, r²SCAN single point with density of states (20 atoms, 5×5×5 k-mesh, 10×10×10 k-mesh for the density of states, spin-polarised): 43 s on 16 vCPUs (AMD EPYC)."]}}